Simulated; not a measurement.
{"formula": "CaPd3Au2", "space_group": "P6/mmm", "property": "band gap", "method": {"name": "HSE06, without phonons or spin–orbit coupling", "program": "dft", "known_error": "In our tests HSE06 closed several narrow gaps, of up to 0.3 eV, and an optical one of 0.75 eV. A zero can also be false where the real crystal has a lower symmetry."}, "values": {"band_gap_eV": 0.0, "band_gap_with_spin_orbit_eV": null}, "structure": {"cell": {"a": 5.392, "c": 4.516}, "sites": [["Ca", "1a", 0, 0, 0], ["Pd", "3g", 0.5, 0, 0.5], ["Au", "2c", "1/3", "2/3", 0]], "relaxed_in": "r²SCAN", "starting_structure": "a calculated one from the Alexandria database"}, "ground_state": {"method": "r²SCAN", "program": "dft", "energy_above_hull_meV_per_atom": 0, "band_gap_eV": 0.0, "band_gap_with_spin_orbit_eV": 0.0, "magnetic_order": "none"}, "notes_on_the_results": {"notes": ["HSE06 with spin–orbit coupling wasn't run, since so plain a metal would have no gap with it either."]}, "run_times": {"this_property": ["HSE06 single point with band energies (6 atoms, 150 k-points, bands at 10 k-points): 76 s on 16 vCPUs (Intel Xeon)."]}}